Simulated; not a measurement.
{"series": "GaN with 8 X on cation sites and 8 Zr on cation sites, in a cell of 48 formula units, as a film at -2% strain", "what_changes": "the element X", "about": "These values are gathered from the members' own records, and the series may have further members that aren't given here. A pair of members is compared in the methods that have both. The methods disagree on it if two put it in opposite orders, each by more than any stated margin, and it's otherwise too close to tell if one is within that margin. Signs are counted likewise. A percentage is null where the mean size is within the margin. Agreement between methods doesn't show that they're right.", "quantities": [{"quantity": "the wurtzite phase's gap, in eV", "methods_and_checks": ["DFT, from structures that the learned potential PET-MAD proposed. Each semilocal functional has its own relaxations, and any other method is a single point on those of r²SCAN+rVV10. A film is a bulk cell, strained from its own composition's stress-free wurtzite phase. The gap counts a defect's level. The nearest checks against measurements follow. The HSE06 gap, against AlScN, AlBN, AlYN and ZnMgO films: 12% off on 13 values (mark 10%); the changes are 39% off; 7 of 8 go the right way. This missed our marks."], "members": [{"member": "Mg", "r²SCAN+rVV10": 2.16, "r²SCAN": 2.17, "PBEsol": 1.7, "LDA": 1.84, "HSE06": 2.96}, {"member": "Ca", "r²SCAN+rVV10": 1.78, "r²SCAN": 1.78, "PBEsol": 1.39, "LDA": 1.52, "HSE06": 2.56}, {"member": "Zn", "r²SCAN+rVV10": 1.76, "r²SCAN": 1.77, "PBEsol": 1.35, "LDA": 1.5, "HSE06": 2.61}], "agreement": {"margin": 0.03, "all methods": {"on_each_member's_sign": {"agree": 3, "disagree": 0}, "on_each_pair's_order": {"agree": 2, "disagree": 1}}, "r²SCAN against r²SCAN+rVV10": {"on_each_member's_sign": {"agree": 3, "disagree": 0}, "on_each_pair's_order": {"agree": 2, "disagree": 0, "too_close_to_tell": 1}, "mean_difference": 0.00667, "mean_absolute_difference_as_percent_of_the_mean_size": 0.4, "mean_absolute_difference_in_changes_between_members_as_percent_of_their_mean_size": 2.5}, "PBEsol against r²SCAN+rVV10": {"on_each_member's_sign": {"agree": 3, "disagree": 0}, "on_each_pair's_order": {"agree": 2, "disagree": 0, "too_close_to_tell": 1}, "mean_difference": -0.42, "mean_absolute_difference_as_percent_of_the_mean_size": 22.1, "mean_absolute_difference_in_changes_between_members_as_percent_of_their_mean_size": 17.5}, "LDA against r²SCAN+rVV10": {"on_each_member's_sign": {"agree": 3, "disagree": 0}, "on_each_pair's_order": {"agree": 2, "disagree": 0, "too_close_to_tell": 1}, "mean_difference": -0.28, "mean_absolute_difference_as_percent_of_the_mean_size": 14.7, "mean_absolute_difference_in_changes_between_members_as_percent_of_their_mean_size": 15.0}, "HSE06 against r²SCAN+rVV10": {"on_each_member's_sign": {"agree": 3, "disagree": 0}, "on_each_pair's_order": {"agree": 2, "disagree": 0, "too_close_to_tell": 1}, "mean_difference": 0.81, "mean_absolute_difference_as_percent_of_the_mean_size": 42.6, "mean_absolute_difference_in_changes_between_members_as_percent_of_their_mean_size": 17.5}}}, {"quantity": "the barrier to uniform reversal by the layered hexagonal structure, in meV per formula unit", "methods_and_checks": ["DFT, from structures that the learned potential PET-MAD proposed. Each semilocal functional has its own relaxations, and any other method is a single point on those of r²SCAN+rVV10. A film is a bulk cell, strained from its own composition's stress-free wurtzite phase. A barrier is its top over the starting state, so it leaves out the larger climb from any lower structure on the way. Barriers have no measured values. The nearest checks against measurements follow, for r²SCAN+rVV10. The steepest slope of a uniform reversal's energy against its polarisation, in stress-free cells, against alloy films' coercive fields: 4.0 times as large on 9 values (mark 50%). This missed our marks. In clamped AlScN it's 6 times. Films switch by nuclei and moving walls. That slope's relative changes, against those of coercive fields: the changes are 39% off; 12 of 14 go the right way. This met our marks."], "members": [{"member": "Mg", "r²SCAN+rVV10": 447.4, "r²SCAN": 440.9, "PBEsol": 423.9, "LDA": 443.2, "HSE06": 444.3}, {"member": "Ca", "r²SCAN+rVV10": 407.3, "r²SCAN": 397.7, "PBEsol": 384.5, "LDA": 400.5, "HSE06": 405.0}, {"member": "Zn", "r²SCAN+rVV10": 460.6, "r²SCAN": 449.3, "PBEsol": 433.9, "LDA": 457.6, "HSE06": 458.2}], "agreement": {"margin": 2.0, "all methods": {"on_each_member's_sign": {"agree": 3, "disagree": 0}, "on_each_pair's_order": {"agree": 3, "disagree": 0}}, "r²SCAN against r²SCAN+rVV10": {"on_each_member's_sign": {"agree": 3, "disagree": 0}, "on_each_pair's_order": {"agree": 3, "disagree": 0}, "mean_difference": -9.13, "mean_absolute_difference_as_percent_of_the_mean_size": 2.1, "mean_absolute_difference_in_changes_between_members_as_percent_of_their_mean_size": 9.0}, "PBEsol against r²SCAN+rVV10": {"on_each_member's_sign": {"agree": 3, "disagree": 0}, "on_each_pair's_order": {"agree": 3, "disagree": 0}, "mean_difference": -24.3, "mean_absolute_difference_as_percent_of_the_mean_size": 5.6, "mean_absolute_difference_in_changes_between_members_as_percent_of_their_mean_size": 7.3}, "LDA against r²SCAN+rVV10": {"on_each_member's_sign": {"agree": 3, "disagree": 0}, "on_each_pair's_order": {"agree": 3, "disagree": 0}, "mean_difference": -4.67, "mean_absolute_difference_as_percent_of_the_mean_size": 1.1, "mean_absolute_difference_in_changes_between_members_as_percent_of_their_mean_size": 7.1}, "HSE06 against r²SCAN+rVV10": {"on_each_member's_sign": {"agree": 3, "disagree": 0}, "on_each_pair's_order": {"agree": 3, "disagree": 0}, "mean_difference": -2.6, "mean_absolute_difference_as_percent_of_the_mean_size": 0.6, "mean_absolute_difference_in_changes_between_members_as_percent_of_their_mean_size": 1.5}}}, {"quantity": "the barrier on the lowest free path found, in meV per formula unit", "methods_and_checks": ["DFT, from structures that the learned potential PET-MAD proposed. Each semilocal functional has its own relaxations, and any other method is a single point on those of r²SCAN+rVV10. A film is a bulk cell, strained from its own composition's stress-free wurtzite phase. A barrier is its top over the starting state, so it leaves out the larger climb from any lower structure on the way. On a free path the rows of atoms needn't reverse in step, so its barrier depends on the cell's size. The main method is r²SCAN+rVV10. The other methods have only the saddle that is highest in the main one. Barriers have no measured values. The nearest checks against measurements follow, for r²SCAN+rVV10. The steepest slope of a uniform reversal's energy against its polarisation, in stress-free cells, against alloy films' coercive fields: 4.0 times as large on 9 values (mark 50%). This missed our marks. In clamped AlScN it's 6 times. Films switch by nuclei and moving walls. That slope's relative changes, against those of coercive fields: the changes are 39% off; 12 of 14 go the right way. This met our marks."], "members": [{"member": "Mg", "r²SCAN+rVV10": 90.0, "r²SCAN": 85.4, "PBEsol": 85.7, "LDA": 90.7, "HSE06": 83.3}, {"member": "Ca", "r²SCAN+rVV10": 65.5, "r²SCAN": 60.7, "PBEsol": 62.6, "LDA": 67.1, "HSE06": 57.7}, {"member": "Zn", "r²SCAN+rVV10": 103.4, "r²SCAN": 96.5, "PBEsol": 97.0, "LDA": 103.9, "HSE06": 92.8}], "agreement": {"margin": 2.0, "all methods": {"on_each_member's_sign": {"agree": 3, "disagree": 0}, "on_each_pair's_order": {"agree": 3, "disagree": 0}}, "r²SCAN against r²SCAN+rVV10": {"on_each_member's_sign": {"agree": 3, "disagree": 0}, "on_each_pair's_order": {"agree": 3, "disagree": 0}, "mean_difference": -5.43, "mean_absolute_difference_as_percent_of_the_mean_size": 6.3, "mean_absolute_difference_in_changes_between_members_as_percent_of_their_mean_size": 6.1}, "PBEsol against r²SCAN+rVV10": {"on_each_member's_sign": {"agree": 3, "disagree": 0}, "on_each_pair's_order": {"agree": 3, "disagree": 0}, "mean_difference": -4.53, "mean_absolute_difference_as_percent_of_the_mean_size": 5.3, "mean_absolute_difference_in_changes_between_members_as_percent_of_their_mean_size": 9.2}, "LDA against r²SCAN+rVV10": {"on_each_member's_sign": {"agree": 3, "disagree": 0}, "on_each_pair's_order": {"agree": 3, "disagree": 0}, "mean_difference": 0.933, "mean_absolute_difference_as_percent_of_the_mean_size": 1.1, "mean_absolute_difference_in_changes_between_members_as_percent_of_their_mean_size": 2.9}, "HSE06 against r²SCAN+rVV10": {"on_each_member's_sign": {"agree": 3, "disagree": 0}, "on_each_pair's_order": {"agree": 3, "disagree": 0}, "mean_difference": -8.37, "mean_absolute_difference_as_percent_of_the_mean_size": 9.7, "mean_absolute_difference_in_changes_between_members_as_percent_of_their_mean_size": 10.3}}}, {"quantity": "the polarisation that reverses by the layered hexagonal structure, in μC/cm²", "methods_and_checks": ["DFT, from structures that the learned potential PET-MAD proposed. Each semilocal functional has its own relaxations, and any other method is a single point on those of r²SCAN+rVV10. A film is a bulk cell, strained from its own composition's stress-free wurtzite phase. The nearest checks against measurements follow, for r²SCAN+rVV10. The polarisation, against the remanent one of AlScN, AlBN, AlYN, AlGdN, GaScN and ZnMgO films: 7% off on 15 values (mark 10%); the changes are 37% off; 6 of 6 go the right way. This met our marks."], "members": [{"member": "Mg", "r²SCAN+rVV10": 128.9, "r²SCAN": 128.4, "PBEsol": 128.8, "LDA": 131.1}, {"member": "Ca", "r²SCAN+rVV10": 123.3, "r²SCAN": 122.7, "PBEsol": 123.3, "LDA": 125.6}, {"member": "Zn", "r²SCAN+rVV10": 131.2, "r²SCAN": 130.6, "PBEsol": 131.3, "LDA": 133.7}], "agreement": {"margin": 0.3, "all methods": {"on_each_member's_sign": {"agree": 3, "disagree": 0}, "on_each_pair's_order": {"agree": 3, "disagree": 0}}, "r²SCAN against r²SCAN+rVV10": {"on_each_member's_sign": {"agree": 3, "disagree": 0}, "on_each_pair's_order": {"agree": 3, "disagree": 0}, "mean_difference": -0.567, "mean_absolute_difference_as_percent_of_the_mean_size": 0.4, "mean_absolute_difference_in_changes_between_members_as_percent_of_their_mean_size": 1.3}, "PBEsol against r²SCAN+rVV10": {"on_each_member's_sign": {"agree": 3, "disagree": 0}, "on_each_pair's_order": {"agree": 3, "disagree": 0}, "mean_difference": 0.0, "mean_absolute_difference_as_percent_of_the_mean_size": 0.1, "mean_absolute_difference_in_changes_between_members_as_percent_of_their_mean_size": 2.5}, "LDA against r²SCAN+rVV10": {"on_each_member's_sign": {"agree": 3, "disagree": 0}, "on_each_pair's_order": {"agree": 3, "disagree": 0}, "mean_difference": 2.33, "mean_absolute_difference_as_percent_of_the_mean_size": 1.8, "mean_absolute_difference_in_changes_between_members_as_percent_of_their_mean_size": 3.8}}}]}